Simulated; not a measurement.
{"formula": "Fe2Co3", "space_group": "C2/m", "property": "electric field gradients and quadrupole couplings", "method": {"name": "r²SCAN", "program": "dft", "known_error": "In our tests on 74 crystals, none a known magnet or with a U, 83 quadrupole couplings lay typically 10% from the measured ones, but small ones can be far off, and in four salts with nearly degenerate d orbitals Fe's Mössbauer splittings were mostly 1.6 to 3 times too large."}, "notes": ["The gradients are for atoms at rest. Vzz is the tensor's principal value of largest size. A coupling is the size of eQVzz/h, for the isotope's tabulated quadrupole moment Q (Stone, IAEA, INDC(NDS)-0833, 2021). A site's number counts its element's sites in the structure's order.", "The gradients are those of the magnetic state, whose order, uneven filling of the orbitals or slight distortion can give a site a gradient or an asymmetry that the structure's symmetry forbids. Where it makes a site's atoms differ, the largest is given. An NQR line leaves out the hyperfine field of that order, which would split it.", "The remaining notes are on the crystal's structure and ground state.", "r²SCAN puts the magnetic metals Cr, Fe and Co too low in energy beside many of their compounds, so one that has been made can seem unstable, most of all where that element is among its competing phases.", "r²SCAN can give a metal moments that are too large, or that the real one lacks, and can choose the wrong order."], "caution": "Some of these results are doubtful; see the notes after them.", "values": {"sites": {"Fe": {"Vzz_1e21_V_per_m2": -1.07, "asymmetry": 0.92}, "Co1": {"Vzz_1e21_V_per_m2": -2.27, "asymmetry": 0.85, "Vzz_axis": "along b", "isotope": "59Co", "quadrupole_coupling_size_MHz": 23.0, "highest_NQR_line_MHz": 4.55}, "Co2": {"Vzz_1e21_V_per_m2": 1.48, "asymmetry": 0.61, "Vzz_axis": "towards a neighbouring Co", "isotope": "59Co", "quadrupole_coupling_size_MHz": 15.1, "highest_NQR_line_MHz": 3.1}}}, "structure": {"cell": {"a": 11.669, "b": 3.987, "c": 2.453, "beta": 98.22}, "sites": [["Fe", "4i", 0.398, 0, 0.6015], ["Co", "2a", 0, 0, 0], ["Co", "4i", 0.199, 0, 0.7912]], "relaxed_in": "r²SCAN", "starting_structure": "a calculated one from the Alexandria database"}, "ground_state": {"method": "r²SCAN", "program": "dft", "energy_above_hull_meV_per_atom": 66, "magnetic_order": "ferromagnetic"}, "notes_on_the_results": {"notes": ["By Löwdin's projections, Co1's d orbitals hold 7.73 electrons, and dxy + dx²−y² − (dxz + dyz)/2 − dz² is −0.07, with z along the axis of Vzz; Co2's d orbitals hold 7.73 electrons, and dxy + dx²−y² − (dxz + dyz)/2 − dz² is +0.05, with z along the axis of Vzz. These counts move charge from anions to cations, so they compare only between sites with like neighbours, and to about 0.03 electron. A positive imbalance makes Vzz more positive, but uneven p orbitals, which aren't counted, often outweigh it.", "At Fe, a coarser mesh of k-points may change the gradient by up to a quarter, or by 0.04 × 10²¹ V/m² where it is small.", "Where the asymmetry is near 1, Vzz's sign and axis say little.", "The remaining notes are on the crystal's structure and ground state.", "Another structure of this formula, one from Alexandria in space group I4/mmm, lies 66 meV per atom below the crystal."]}, "run_times": {"this_property": ["r²SCAN single point with electric field gradients, 2 runs (5 atoms, spin-polarised): 47 s (3,584 k-points) and 2.5 min (7,350 k-points) on 16 vCPUs (AMD EPYC).", "r²SCAN single point (5 atoms, 1,600 k-points, spin-polarised): 45 s on 16 vCPUs (AMD EPYC).", "Together these used 65 vCPU-minutes."]}}